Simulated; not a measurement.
{"formula": "K4HgAs2", "space_group": "R-3m", "property": "relaxed structure and formation energy", "method": {"name": "r²SCAN+rVV10", "program": "our DFT code", "known_error": "On compounds with a large volume per atom in our tests, it missed measured formation enthalpies by 0.06 eV per atom and volumes by 1.7% on average. Its competing phases and elements may have used one too. Put on one zero, their energies agreed within 0.13 meV per atom in nine of ten, but about one magnetic run in fifty ended in another state."}, "notes": ["A learned potential took the relaxation's first steps, and DFT finished it. No distortion of lower symmetry was looked for, except any that an order of spins or orbitals brings, so the crystal may be unstable against one.", "The values with spin–orbit coupling rest on a further run, with no atom moved. All the others leave it out. In our tests on six compounds, our DFT code and VASP differed by 0.01 eV per atom on average in the coupling's effect on the formation energy.", "The hull is built from a list of measured and predicted phases of these elements, in the same method. Most of those were relaxed by a learned potential and then loosely by DFT, which in a few left the potential's cell as it was.", "A label such as K1 counts that element's sites, in the structure's order.", "Our list of phases has no other structure of this formula, so none was compared.", "Without spin–orbit coupling, a narrow gap in r²SCAN+rVV10 of a compound of Sb, Te, Hg or Tl can be too wide as well as too narrow."], "structure": {"cell": {"a": 5.7, "c": 27.749}, "sites": [["K", "6c", 0, 0, 0.2073], ["K", "6c", 0, 0, 0.3878], ["Hg", "3a", 0, 0, 0], ["As", "6c", 0, 0, 0.0894]], "relaxed_in": "r²SCAN+rVV10", "before_relaxation": {"source": "a measured one from the Crystallography Open Database", "space_group": "R-3m", "cell": {"a": 5.763, "c": 27.696}, "sites": [["K", "6c", 0, 0, 0.2083], ["K", "6c", 0, 0, 0.3879], ["Hg", "3a", 0, 0, 0], ["As", "6c", 0, 0, 0.0889]]}}, "values": {"formation_energy_eV_per_atom": -0.549, "energy_above_hull_meV_per_atom": 0, "cohesive_energy_eV_per_atom": 2.06, "band_gap_eV": 1.07, "gap_is_direct": false, "least_direct_gap_eV": 1.14, "density_g_per_cm3": 3.23, "volume_Å3_per_atom": 37.18, "magnetic_order": "none", "formation_energy_with_spin_orbit_eV_per_atom": -0.561, "band_gap_with_spin_orbit_eV": 1.06, "least_direct_gap_with_spin_orbit_eV": 1.06, "dimensions_of_bonding": 3, "is_polar": false, "nearest_neighbours_Å": {"Hg–As": 2.48, "K–As": 3.27}, "neighbours": {"K1": "4 As (1 at 3.27 and 3 at 3.44 Å) [KAs₄ tetrahedron]", "K2": "3 As at 3.43 Å [KAs₃, with angles of 112°]", "Hg": "2 As at 2.48 Å (180° apart)", "As": "1 Hg at 2.48 Å and 7 K (1 at 3.27, 3 at 3.43 and 3 at 3.44 Å) [AsHgK₇ cube]"}, "shortest_distances_of_other_pairs_Å": {"K–Hg": 3.62, "K–K": 3.84}, "lowest_mixture_of_other_formulas": [{"formula": "K5As4", "space_group": "C2/m", "share_of_atoms": 0.459, "formation_energy_eV_per_atom": -0.586, "structure_is_from": "the Materials Project"}, {"formula": "K3As", "space_group": "P6_3/mmc", "share_of_atoms": 0.327, "formation_energy_eV_per_atom": -0.468, "structure_is_from": "the Materials Project"}, {"formula": "KHg2", "space_group": "Imma", "share_of_atoms": 0.214, "formation_energy_eV_per_atom": -0.279, "structure_is_from": "the Materials Project"}], "energy_above_that_mixture_meV_per_atom": -67}, "measured": ["Measured at an unlisted temperature: a = 5.763 Å and c = 27.696 Å (Asbrand et al., Zeitschrift für Kristallographie - New Crystal Structures 212, 79, 1997; COD 8103860). The relaxed volume is 2.0% smaller. In the measured cell, the relaxed fractional coordinates put every atom within 0.03 Å of its measured place.", "Measured: volume 37.93 Å³/atom (diffraction)."], "notes_on_the_results": {"notes": ["The formation energy is relative to bcc K, solid Hg and grey As.", "The relaxed crystal is itself among the listed phases, one from the Materials Project, and the Materials Project or the COD lists a sample in its space group.", "No moments survive from a start with parallel spins.", "The band gap is indirect, from the zone-boundary point k = (0, 0.5, 1) to Γ. The least direct gap lies at Γ. Here k is in the reciprocal axes of the conventional cell."]}, "run_times": {"relaxation_and_ground_state": ["Our DFT code, r²SCAN+rVV10 single point, 2 runs (7 atoms): 7 s (36 k-points) and 9 s (32 k-points, spin-polarised) on 4 vCPUs (AMD EPYC).", "Our DFT code, r²SCAN+rVV10 relaxation (7 atoms, 32 k-points, 6 steps): 14 s on 4 vCPUs (AMD EPYC).", "Our DFT code, r²SCAN+rVV10 relaxation (7 atoms, 196 k-points, 3 steps): 7 s on 16 vCPUs (AMD EPYC).", "Our DFT code, r²SCAN+rVV10 single point with band energies, 3 runs (7 atoms, 32 k-points): from 7 s (bands at 12 k-points) to 11 s (bands at 47 k-points) on 4 vCPUs (AMD EPYC), summing to 27 s.", "Our DFT code, r²SCAN+rVV10+SOC single point with band energies (7 atoms, 36 k-points, bands at 9 k-points): 6 s on 16 vCPUs (AMD EPYC).", "Together these used 7.3 vCPU-minutes."]}}